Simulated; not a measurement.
{"material": "amorphous Si₁O₁.₂₂N₀.₅₂ on GaN", "family": "amorphous insulators on GaN and silicon carbide", "design": {"channel": "GaN", "host": "Si", "guest": null, "share": 0.1, "nitrogen": 0.3}, "what": "one periodic stack of amorphous Si₁O₁.₂₂N₀.₅₂ and GaN(0001), with two interfaces", "formula": "Ga120H18N146O62Si46", "method": "Quenched from the melt with the learned potential PET-MAD, and partly relaxed in r²SCAN with the channel's inner planes held. The barriers use this stack's line-up, HSE06 edges for the channel, and dielectric-dependent PBE0 edges for the vibrating glass. The channel is two mirrored halves, whose backs are capped with hydrogen and face each other across a gap.", "check_against_measurements": {"summary": "Barriers for holes were compared with 18 photoemission values from three groups, mostly of simple oxides on GaN. A change of insulator within one group's values was 0.63 eV off, against 1.03 eV for predicting no change, but among the metal oxides alone it was hardly better than predicting no change. Barriers for electrons failed the same check (1.6 eV off, no better than no change), and oxynitrides, the interface's own dipole and the other properties are unchecked.", "properties": {"barrier for holes": {"bar": "missed, with an error in a change of 0.63 eV, where 0.5 was allowed and predicting no change gives 1.03", "least_change_taken_as_resolved": "0.65 eV"}}, "failed": {"barrier for electrons": "an error in a change of 1.63 eV, against a bar of 0.50 and 1.60 for predicting no change"}}, "known_limit": "Against 12 measured cases on GaN and SiC, ten of this method's conduction edges were within about 0.8 eV, as often high as low. MgO's was about 3 eV too low, and that of an oxide of Al and Ti 1.5 eV too high. So a change in the barrier for electrons between insulators was no better than predicting none.", "caveats": ["By our own rule, a cell is partly crystallised if its cations' strongest Bragg peak is over half a perfect crystal's. Glassy ones have 0.15 to 0.4 of it, and some lie between.", "The hybrid's gaps of these glasses can miss those of real films by about 2 eV either way. Silica's is 9.9 eV against a measured 8.9 (Afanas'ev and Stesmans, 2000), and MgO's barriers on GaN are 2.3 eV for holes and 0.1 for electrons, against a measured 1.2 and 2.8 (Supardan and colleagues, 2019)."], "against_photoemission": "This very pair wasn't compared. In the check's SiO₂ on GaN, the barrier for holes is within 0.1 eV of the median of 2 series of measurements (whose values span 1.2 eV). Nitrogen moves the valence edge, and this design may miss by another amount.", "quench_ps": 13.8, "partly_crystallised": false, "strongest_bragg_peak_of_the_cations": 0.263, "barriers_ev": {"electrons": 3.379, "holes": 0.043}, "r2scan_gap_at_one_k_point_ev": 0.023, "largest_force_left_ev_angstrom": 0.119, "structure_from_learned_potential": {"lattice_angstrom": [[9.567, 5.524, 0.0], [-9.567, 5.524, 0.0], [0.0, 0.0, 46.827]], "sites_fractional": [["Ga", 0.9911, 0.4947, 0.5987], ["Ga", 0.1663, 0.8282, 0.5985], ["Ga", 0.0089, 0.9946, 0.6008], ["Ga", 0.1582, 0.3319, 0.5985], ["Ga", 0.3403, 0.6639, 0.5974], ["Ga", 0.3279, 0.1743, 0.6013], ["Ga", 0.4952, 0.516, 0.598], ["Ga", 0.6418, 0.8229, 0.6016], ["Ga", 0.501, 0.9996, 0.5963], ["Ga", 0.6546, 0.3228, 0.6016], ["Ga", 0.8366, 0.663, 0.5978], ["Ga", 0.8254, 0.158, 0.5978], ["N", 0.1646, 0.6574, 0.5867], ["N", 0.3338, 0.0071, 0.5869], ["N", 0.1628, 0.1678, 0.5854], ["N", 0.3217, 0.4901, 0.5829], ["N", 0.4914, 0.834, 0.5815], ["N", 0.4969, 0.3408, 0.5874], ["N", 0.6728, 0.6699, 0.5858], ["N", 0.8297, 0.9893, 0.5898], ["N", 0.6671, 0.169, 0.5836], ["N", 0.8233, 0.4881, 0.5856], ["N", 0.0013, 0.8301, 0.5843], ["N", 0.9907, 0.3283, 0.5856], ["Ga", 0.1669, 0.6654, 0.544], ["Ga", 0.3337, 0.0017, 0.5443], ["Ga", 0.1669, 0.1671, 0.5439], ["Ga", 0.3321, 0.4985, 0.5425], ["Ga", 0.4998, 0.8336, 0.5419], ["Ga", 0.5001, 0.3343, 0.5448], ["Ga", 0.6678, 0.6675, 0.544], ["Ga", 0.8328, 0.9973, 0.5452], ["Ga", 0.6671, 0.1679, 0.5429], ["Ga", 0.8312, 0.4974, 0.5439], ["Ga", 0.0001, 0.8333, 0.5434], ["Ga", 0.9992, 0.3329, 0.5436], ["N", 0.0, 0.5, 0.5301], ["N", 0.1667, 0.8333, 0.5301], ["N", 0.0, 0.0, 0.5301], ["N", 0.1667, 0.3333, 0.5301], ["N", 0.3333, 0.6667, 0.5301], ["N", 0.3333, 0.1667, 0.5301], ["N", 0.5, 0.5, 0.5301], ["N", 0.6667, 0.8333, 0.5301], ["N", 0.5, 0.0, 0.5301], ["N", 0.6667, 0.3333, 0.5301], ["N", 0.8333, 0.6667, 0.5301], ["N", 0.8333, 0.1667, 0.5301], ["Ga", 0.0, 0.5, 0.4883], ["Ga", 0.1667, 0.8333, 0.4883], ["Ga", 0.0, 0.0, 0.4883], ["Ga", 0.1667, 0.3333, 0.4883], ["Ga", 0.3333, 0.6667, 0.4883], ["Ga", 0.3333, 0.1667, 0.4883], ["Ga", 0.5, 0.5, 0.4883], ["Ga", 0.6667, 0.8333, 0.4883], ["Ga", 0.5, 0.0, 0.4883], ["Ga", 0.6667, 0.3333, 0.4883], ["Ga", 0.8333, 0.6667, 0.4883], ["Ga", 0.8333, 0.1667, 0.4883], ["N", 0.1667, 0.6667, 0.4746], ["N", 0.3333, 1.0, 0.4746], ["N", 0.1667, 0.1667, 0.4746], ["N", 0.3333, 0.5, 0.4746], ["N", 0.5, 0.8333, 0.4746], ["N", 0.5, 0.3333, 0.4746], ["N", 0.6667, 0.6667, 0.4746], ["N", 0.8333, 1.0, 0.4746], ["N", 0.6667, 0.1667, 0.4746], ["N", 0.8333, 0.5, 0.4746], ["N", 0.0, 0.8333, 0.4746], ["N", 1.0, 0.3333, 0.4746], ["Ga", 0.1667, 0.6667, 0.4328], ["Ga", 0.3333, 1.0, 0.4328], ["Ga", 0.1667, 0.1667, 0.4328], ["Ga", 0.3333, 0.5, 0.4328], ["Ga", 0.5, 0.8333, 0.4328], ["Ga", 0.5, 0.3333, 0.4328], ["Ga", 0.6667, 0.6667, 0.4328], ["Ga", 0.8333, 1.0, 0.4328], ["Ga", 0.6667, 0.1667, 0.4328], ["Ga", 0.8333, 0.5, 0.4328], ["Ga", 0.0, 0.8333, 0.4328], ["Ga", 1.0, 0.3333, 0.4328], ["N", 0.0, 0.5, 0.4191], ["N", 0.1667, 0.8333, 0.4191], ["N", 0.0, 0.0, 0.4191], ["N", 0.1667, 0.3333, 0.4191], ["N", 0.3333, 0.6667, 0.4191], ["N", 0.3333, 0.1667, 0.4191], ["N", 0.5, 0.5, 0.4191], ["N", 0.6667, 0.8333, 0.4191], ["N", 0.5, 0.0, 0.4191], ["N", 0.6667, 0.3333, 0.4191], ["N", 0.8333, 0.6667, 0.4191], ["N", 0.8333, 0.1667, 0.4191], ["Ga", 0.0, 0.5, 0.3773], ["Ga", 0.1667, 0.8333, 0.3773], ["Ga", 0.0, 0.0, 0.3773], ["Ga", 0.1667, 0.3333, 0.3773], ["Ga", 0.3333, 0.6667, 0.3773], ["Ga", 0.3333, 0.1667, 0.3773], ["Ga", 0.5, 0.5, 0.3773], ["Ga", 0.6667, 0.8333, 0.3773], ["Ga", 0.5, 0.0, 0.3773], ["Ga", 0.6667, 0.3333, 0.3773], ["Ga", 0.8333, 0.6667, 0.3773], ["Ga", 0.8333, 0.1667, 0.3773], ["N", 0.1667, 0.6667, 0.3637], ["N", 0.3333, 1.0, 0.3637], ["N", 0.1667, 0.1667, 0.3637], ["N", 0.3333, 0.5, 0.3637], ["N", 0.5, 0.8333, 0.3637], ["N", 0.5, 0.3333, 0.3637], ["N", 0.6667, 0.6667, 0.3637], ["N", 0.8333, 1.0, 0.3637], ["N", 0.6667, 0.1667, 0.3637], ["N", 0.8333, 0.5, 0.3637], ["N", 0.0, 0.8333, 0.3637], ["N", 1.0, 0.3333, 0.3637], ["H", 0.3333, 1.0, 0.3419], ["H", 0.1667, 0.1667, 0.3419], ["H", 0.3333, 0.5, 0.3419], ["H", 0.5, 0.8333, 0.3419], ["H", 0.6667, 0.6667, 0.3419], ["H", 0.6667, 0.1667, 0.3419], ["H", 0.8333, 0.5, 0.3419], ["H", 0.0, 0.8333, 0.3419], ["H", 1.0, 0.3333, 0.3419], ["Ga", 0.0176, 0.5053, 0.9981], ["Ga", 0.1711, 0.8341, 0.9999], ["Ga", 0.9988, 0.0033, 0.9955], ["Ga", 0.1676, 0.3298, 0.0067], ["Ga", 0.3421, 0.6697, 0.0008], ["Ga", 0.3283, 0.1636, 0.9958], ["Ga", 0.4984, 0.4965, 0.0007], ["Ga", 0.6727, 0.8309, 0.0039], ["Ga", 0.5015, 0.9968, 0.0015], ["Ga", 0.673, 0.334, 0.0003], ["Ga", 0.8249, 0.647, 0.9974], ["Ga", 0.8323, 0.1682, 0.999], ["N", 0.1758, 0.6699, 0.015], ["N", 0.3361, 0.005, 0.0133], ["N", 0.1664, 0.1628, 0.0137], ["N", 0.3335, 0.4993, 0.0142], ["N", 0.5037, 0.8319, 0.0158], ["N", 0.4997, 0.3287, 0.0128], ["N", 0.6678, 0.6591, 0.0144], ["N", 0.8383, 0.0051, 0.0132], ["N", 0.6675, 0.1669, 0.0144], ["N", 0.8464, 0.4952, 0.0141], ["N", 0.9941, 0.8286, 0.0096], ["N", 0.0031, 0.3334, 0.0134], ["Ga", 0.1675, 0.6671, 0.0557], ["Ga", 0.3338, 0.0014, 0.0548], ["Ga", 0.1669, 0.1639, 0.0557], ["Ga", 0.3348, 0.5017, 0.0564], ["Ga", 0.4998, 0.8334, 0.0565], ["Ga", 0.4994, 0.3314, 0.0547], ["Ga", 0.6674, 0.665, 0.0558], ["Ga", 0.8355, 0.0021, 0.0551], ["Ga", 0.6668, 0.1671, 0.0556], ["Ga", 0.8355, 0.4997, 0.0553], ["Ga", 0.9986, 0.8324, 0.0535], ["Ga", 0.9987, 0.334, 0.0557], ["N", 0.0, 0.5, 0.0691], ["N", 0.1667, 0.8333, 0.0691], ["N", 0.0, 0.0, 0.0691], ["N", 0.1667, 0.3333, 0.0691], ["N", 0.3333, 0.6667, 0.0691], ["N", 0.3333, 0.1667, 0.0691], ["N", 0.5, 0.5, 0.0691], ["N", 0.6667, 0.8333, 0.0691], ["N", 0.5, 0.0, 0.0691], ["N", 0.6667, 0.3333, 0.0691], ["N", 0.8333, 0.6667, 0.0691], ["N", 0.8333, 0.1667, 0.0691], ["Ga", 0.0, 0.5, 0.1109], ["Ga", 0.1667, 0.8333, 0.1109], ["Ga", 0.0, 0.0, 0.1109], ["Ga", 0.1667, 0.3333, 0.1109], ["Ga", 0.3333, 0.6667, 0.1109], ["Ga", 0.3333, 0.1667, 0.1109], ["Ga", 0.5, 0.5, 0.1109], ["Ga", 0.6667, 0.8333, 0.1109], ["Ga", 0.5, 0.0, 0.1109], ["Ga", 0.6667, 0.3333, 0.1109], ["Ga", 0.8333, 0.6667, 0.1109], ["Ga", 0.8333, 0.1667, 0.1109], ["N", 0.1667, 0.6667, 0.1246], ["N", 0.3333, 1.0, 0.1246], ["N", 0.1667, 0.1667, 0.1246], ["N", 0.3333, 0.5, 0.1246], ["N", 0.5, 0.8333, 0.1246], ["N", 0.5, 0.3333, 0.1246], ["N", 0.6667, 0.6667, 0.1246], ["N", 0.8333, 1.0, 0.1246], ["N", 0.6667, 0.1667, 0.1246], ["N", 0.8333, 0.5, 0.1246], ["N", 0.0, 0.8333, 0.1246], ["N", 1.0, 0.3333, 0.1246], ["Ga", 0.1667, 0.6667, 0.1664], ["Ga", 0.3333, 1.0, 0.1664], ["Ga", 0.1667, 0.1667, 0.1664], ["Ga", 0.3333, 0.5, 0.1664], ["Ga", 0.5, 0.8333, 0.1664], ["Ga", 0.5, 0.3333, 0.1664], ["Ga", 0.6667, 0.6667, 0.1664], ["Ga", 0.8333, 1.0, 0.1664], ["Ga", 0.6667, 0.1667, 0.1664], ["Ga", 0.8333, 0.5, 0.1664], ["Ga", 0.0, 0.8333, 0.1664], ["Ga", 1.0, 0.3333, 0.1664], ["N", 0.0, 0.5, 0.1801], ["N", 0.1667, 0.8333, 0.1801], ["N", 0.0, 0.0, 0.1801], ["N", 0.1667, 0.3333, 0.1801], ["N", 0.3333, 0.6667, 0.1801], ["N", 0.3333, 0.1667, 0.1801], ["N", 0.5, 0.5, 0.1801], ["N", 0.6667, 0.8333, 0.1801], ["N", 0.5, 0.0, 0.1801], ["N", 0.6667, 0.3333, 0.1801], ["N", 0.8333, 0.6667, 0.1801], ["N", 0.8333, 0.1667, 0.1801], ["Ga", 0.0, 0.5, 0.2219], ["Ga", 0.1667, 0.8333, 0.2219], ["Ga", 0.0, 0.0, 0.2219], ["Ga", 0.1667, 0.3333, 0.2219], ["Ga", 0.3333, 0.6667, 0.2219], ["Ga", 0.3333, 0.1667, 0.2219], ["Ga", 0.5, 0.5, 0.2219], ["Ga", 0.6667, 0.8333, 0.2219], ["Ga", 0.5, 0.0, 0.2219], ["Ga", 0.6667, 0.3333, 0.2219], ["Ga", 0.8333, 0.6667, 0.2219], ["Ga", 0.8333, 0.1667, 0.2219], ["N", 0.1667, 0.6667, 0.2355], ["N", 0.3333, 1.0, 0.2355], ["N", 0.1667, 0.1667, 0.2355], ["N", 0.3333, 0.5, 0.2355], ["N", 0.5, 0.8333, 0.2355], ["N", 0.5, 0.3333, 0.2355], ["N", 0.6667, 0.6667, 0.2355], ["N", 0.8333, 1.0, 0.2355], ["N", 0.6667, 0.1667, 0.2355], ["N", 0.8333, 0.5, 0.2355], ["N", 0.0, 0.8333, 0.2355], ["N", 1.0, 0.3333, 0.2355], ["H", 0.3333, 1.0, 0.2573], ["H", 0.1667, 0.1667, 0.2573], ["H", 0.3333, 0.5, 0.2573], ["H", 0.5, 0.8333, 0.2573], ["H", 0.6667, 0.6667, 0.2573], ["H", 0.6667, 0.1667, 0.2573], ["H", 0.8333, 0.5, 0.2573], ["H", 0.0, 0.8333, 0.2573], ["H", 1.0, 0.3333, 0.2573], ["O", 0.8736, 0.4254, 0.9255], ["Si", 0.6688, 0.4557, 0.816], ["Si", 0.2802, 0.345, 0.659], ["O", 0.6642, 0.8214, 0.9656], ["O", 0.6761, 0.7736, 0.6621], ["O", 0.0029, 0.0579, 0.958], ["O", 0.3601, 0.6769, 0.8747], ["O", 0.0041, 0.1196, 0.8523], ["O", 0.2523, 0.2331, 0.7685], ["N", 0.7995, 0.8271, 0.7641], ["O", 0.2462, 0.4414, 0.9294], ["O", 0.4808, 0.736, 0.6887], ["Si", 0.1074, 0.2686, 0.7108], ["N", 0.6816, 0.4641, 0.7305], ["Si", 0.6614, 0.1274, 0.6493], ["O", 0.3883, 0.0465, 0.924], ["N", 0.0316, 0.1546, 0.7915], ["Si", 0.9349, 0.8321, 0.7503], ["N", 0.1025, 0.9289, 0.9207], ["Si", 0.6502, 0.7647, 0.9024], ["Si", 0.4847, 0.1973, 0.7929], ["O", 0.3533, 0.0579, 0.6542], ["N", 0.5028, 0.3221, 0.8188], ["Si", 0.3311, 0.8, 0.7436], ["O", 0.1979, 0.0423, 0.8572], ["Si", 0.1318, 0.3248, 0.9069], ["N", 0.4608, 0.4564, 0.9609], ["Si", 0.3984, 0.3512, 0.8417], ["Si", 0.9185, 0.5715, 0.6593], ["Si", 0.0901, 0.1073, 0.761], ["O", 0.4726, 0.9323, 0.7311], ["Si", 0.7751, 0.8202, 0.7992], ["Si", 0.8057, 0.5204, 0.9297], ["O", 0.1852, 0.552, 0.8334], ["O", 0.2762, 0.8391, 0.7724], ["Si", 0.5751, 0.452, 0.7583], ["O", 0.5972, 0.9916, 0.6286], ["O", 0.3511, 0.6675, 0.7494], ["O", 0.9714, 0.6017, 0.8365], ["O", 0.7698, 0.3899, 0.813], ["O", 0.0033, 0.3037, 0.6888], ["Si", 0.0837, 0.7649, 0.7039], ["O", 0.4073, 0.4994, 0.6671], ["N", 0.4812, 0.6697, 0.6237], ["O", 0.3729, 0.2828, 0.6416], ["O", 0.8123, 0.8171, 0.9101], ["N", 0.0957, 0.9479, 0.763], ["N", 0.0286, 0.1252, 0.73], ["Si", 0.2862, 0.5328, 0.8561], ["O", 0.329, 0.0723, 0.7962], ["O", 0.9037, 0.6523, 0.6328], ["N", 0.2348, 0.2778, 0.8295], ["Si", 0.954, 0.8109, 0.9025], ["N", 0.2492, 0.7656, 0.9146], ["O", 0.7032, 0.9496, 0.7126], ["Si", 0.9297, 0.1137, 0.8212], ["Si", 0.1415, 0.8844, 0.8501], ["N", 0.3868, 0.685, 0.9564], ["O", 0.9603, 0.4536, 0.6435], ["Si", 0.5803, 0.4148, 0.9497], ["O", 0.8389, 0.1924, 0.6417], ["O", 0.6029, 0.8692, 0.917], ["O", 0.1035, 0.5409, 0.9619], ["Si", 0.589, 0.2811, 0.7261], ["O", 0.6473, 0.7642, 0.8681], ["Si", 0.6125, 0.1042, 0.8831], ["O", 0.8647, 0.2182, 0.8193], ["Si", 0.8819, 0.6824, 0.8411], ["N", 0.5345, 0.9863, 0.9623], ["N", 0.9354, 0.7283, 0.7233], ["N", 0.7463, 0.5256, 0.9642], ["O", 0.5921, 0.1402, 0.8014], ["O", 0.2618, 0.1361, 0.9582], ["O", 0.9699, 0.2704, 0.9149], ["Si", 0.3177, 0.5067, 0.7527], ["O", 0.7844, 0.5389, 0.6792], ["O", 0.0441, 0.6377, 0.6818], ["O", 0.3532, 0.2789, 0.8727], ["Si", 0.4054, 0.5448, 0.9395], ["Si", 0.8395, 0.2679, 0.9301], ["Si", 0.5005, 0.6648, 0.6593], ["Si", 0.7253, 0.2299, 0.8232], ["O", 0.6886, 0.693, 0.7107], ["N", 0.145, 0.3435, 0.639], ["O", 0.1093, 0.0121, 0.6344], ["N", 0.141, 0.1779, 0.9045], ["O", 0.8, 0.9595, 0.816], ["N", 0.9791, 0.7989, 0.867], ["Si", 0.066, 0.563, 0.8142], ["Si", 0.5522, 0.851, 0.9502], ["O", 0.9195, 0.6638, 0.9168], ["N", 0.4973, 0.2486, 0.6961], ["N", 0.67, 0.1599, 0.9167], ["N", 0.5165, 0.2739, 0.7601], ["O", 0.6725, 0.1893, 0.7284], ["Si", 0.3354, 0.8034, 0.8829], ["Si", 0.9956, 0.3247, 0.6551], ["O", 0.4836, 0.9496, 0.8811], ["O", 0.8809, 0.7732, 0.8138], ["O", 0.5264, 0.6146, 0.9151], ["O", 0.2074, 0.4169, 0.7275], ["Si", 0.1988, 0.2911, 0.7956], ["Si", 0.6159, 0.0354, 0.7144], ["Si", 0.5362, 0.1102, 0.9407], ["O", 0.4649, 0.505, 0.7515], ["O", 0.6737, 0.532, 0.7857], ["Si", 0.206, 0.9248, 0.786], ["O", 0.556, 0.2518, 0.9598], ["N", 0.2162, 0.8233, 0.9627], ["O", 0.2487, 0.45, 0.7842], ["Si", 0.1872, 0.9457, 0.6532], ["O", 0.2105, 0.2549, 0.6869], ["O", 0.2098, 0.7701, 0.721], ["Si", 0.6503, 0.8023, 0.6965], ["Si", 0.4698, 0.2186, 0.6622], ["Si", 0.2366, 0.9031, 0.9305], ["O", 0.6169, 0.7153, 0.8115], ["O", 0.2417, 0.8272, 0.8604], ["Si", 0.129, 0.0857, 0.9352], ["O", 0.6418, 0.4357, 0.9172], ["O", 0.6126, 0.0677, 0.6806], ["O", 0.1256, 0.9038, 0.6852], ["O", 0.185, 0.8167, 0.6365], ["N", 0.4314, 0.521, 0.8464], ["Si", 0.2247, 0.6859, 0.9478], ["Si", 0.7697, 0.6035, 0.7099], ["Si", 0.1735, 0.174, 0.8634], ["O", 0.134, 0.8532, 0.816], ["N", 0.7046, 0.5687, 0.8443], ["Si", 0.5987, 0.6479, 0.8429], ["N", 0.6833, 0.205, 0.8573], ["O", 0.1755, 0.4053, 0.8766], ["O", 0.8299, 0.2368, 0.9638], ["N", 0.6134, 0.2494, 0.6403]]}, "structure_after_r2scan": {"lattice_angstrom": [[9.567, 5.524, 0.0], [-9.567, 5.524, 0.0], [0.0, 0.0, 46.827]], "sites_fractional": [["Ga", 0.994, 0.4962, 0.5988], ["Ga", 0.1694, 0.8297, 0.5987], ["Ga", 0.0124, 0.9967, 0.6008], ["Ga", 0.162, 0.3343, 0.5988], ["Ga", 0.344, 0.6661, 0.598], ["Ga", 0.3278, 0.1731, 0.6015], ["Ga", 0.498, 0.517, 0.5985], ["Ga", 0.6453, 0.824, 0.6018], ["Ga", 0.5045, 0.0011, 0.5968], ["Ga", 0.6567, 0.3237, 0.6018], ["Ga", 0.8391, 0.664, 0.598], ["Ga", 0.8285, 0.16, 0.5981], ["N", 0.1675, 0.6591, 0.5868], ["N", 0.3367, 0.0081, 0.587], ["N", 0.165, 0.1698, 0.5853], ["N", 0.3255, 0.4928, 0.5831], ["N", 0.4954, 0.8362, 0.5818], ["N", 0.4983, 0.3406, 0.5877], ["N", 0.6751, 0.6708, 0.5859], ["N", 0.8329, 0.9914, 0.59], ["N", 0.6699, 0.1704, 0.5838], ["N", 0.8261, 0.4895, 0.5858], ["N", 0.004, 0.8312, 0.5845], ["N", 0.9938, 0.3299, 0.5857], ["Ga", 0.1674, 0.6655, 0.5442], ["Ga", 0.3343, 0.002, 0.5445], ["Ga", 0.1672, 0.1675, 0.5439], ["Ga", 0.3323, 0.4988, 0.5427], ["Ga", 0.4998, 0.8338, 0.542], ["Ga", 0.5001, 0.3344, 0.545], ["Ga", 0.6681, 0.6675, 0.544], ["Ga", 0.833, 0.9975, 0.5453], ["Ga", 0.6674, 0.168, 0.5431], ["Ga", 0.8314, 0.4974, 0.544], ["Ga", 0.0004, 0.8334, 0.5435], ["Ga", 0.9995, 0.3332, 0.5437], ["N", 0.0, 0.5, 0.5301], ["N", 0.1667, 0.8333, 0.5301], ["N", 0.0, 0.0, 0.5301], ["N", 0.1667, 0.3333, 0.5301], ["N", 0.3333, 0.6667, 0.5301], ["N", 0.3333, 0.1667, 0.5301], ["N", 0.5, 0.5, 0.5301], ["N", 0.6667, 0.8333, 0.5301], ["N", 0.5, 0.0, 0.5301], ["N", 0.6667, 0.3333, 0.5301], ["N", 0.8333, 0.6667, 0.5301], ["N", 0.8333, 0.1667, 0.5301], ["Ga", 0.0, 0.5, 0.4883], ["Ga", 0.1667, 0.8333, 0.4883], ["Ga", 0.0, 0.0, 0.4883], ["Ga", 0.1667, 0.3333, 0.4883], ["Ga", 0.3333, 0.6667, 0.4883], ["Ga", 0.3333, 0.1667, 0.4883], ["Ga", 0.5, 0.5, 0.4883], ["Ga", 0.6667, 0.8333, 0.4883], ["Ga", 0.5, 0.0, 0.4883], ["Ga", 0.6667, 0.3333, 0.4883], ["Ga", 0.8333, 0.6667, 0.4883], ["Ga", 0.8333, 0.1667, 0.4883], ["N", 0.1667, 0.6667, 0.4746], ["N", 0.3333, 1.0, 0.4746], ["N", 0.1667, 0.1667, 0.4746], ["N", 0.3333, 0.5, 0.4746], ["N", 0.5, 0.8333, 0.4746], ["N", 0.5, 0.3333, 0.4746], ["N", 0.6667, 0.6667, 0.4746], ["N", 0.8333, 1.0, 0.4746], ["N", 0.6667, 0.1667, 0.4746], ["N", 0.8333, 0.5, 0.4746], ["N", 0.0, 0.8333, 0.4746], ["N", 1.0, 0.3333, 0.4746], ["Ga", 0.1667, 0.6667, 0.4328], ["Ga", 0.3333, 1.0, 0.4328], ["Ga", 0.1667, 0.1667, 0.4328], ["Ga", 0.3333, 0.5, 0.4328], ["Ga", 0.5, 0.8333, 0.4328], ["Ga", 0.5, 0.3333, 0.4328], ["Ga", 0.6667, 0.6667, 0.4328], ["Ga", 0.8333, 1.0, 0.4328], ["Ga", 0.6667, 0.1667, 0.4328], ["Ga", 0.8333, 0.5, 0.4328], ["Ga", 0.0, 0.8333, 0.4328], ["Ga", 1.0, 0.3333, 0.4328], ["N", 0.0, 0.5, 0.4191], ["N", 0.1667, 0.8333, 0.4191], ["N", 0.0, 0.0, 0.4191], ["N", 0.1667, 0.3333, 0.4191], ["N", 0.3333, 0.6667, 0.4191], ["N", 0.3333, 0.1667, 0.4191], ["N", 0.5, 0.5, 0.4191], ["N", 0.6667, 0.8333, 0.4191], ["N", 0.5, 0.0, 0.4191], ["N", 0.6667, 0.3333, 0.4191], ["N", 0.8333, 0.6667, 0.4191], ["N", 0.8333, 0.1667, 0.4191], ["Ga", 0.0, 0.5, 0.3773], ["Ga", 0.1667, 0.8333, 0.3773], ["Ga", 0.0, 0.0, 0.3773], ["Ga", 0.1667, 0.3333, 0.3773], ["Ga", 0.3333, 0.6667, 0.3773], ["Ga", 0.3333, 0.1667, 0.3773], ["Ga", 0.5, 0.5, 0.3773], ["Ga", 0.6667, 0.8333, 0.3773], ["Ga", 0.5, 0.0, 0.3773], ["Ga", 0.6667, 0.3333, 0.3773], ["Ga", 0.8333, 0.6667, 0.3773], ["Ga", 0.8333, 0.1667, 0.3773], ["N", 0.1667, 0.6667, 0.3637], ["N", 0.3333, 1.0, 0.3637], ["N", 0.1667, 0.1667, 0.3637], ["N", 0.3333, 0.5, 0.3637], ["N", 0.5, 0.8333, 0.3637], ["N", 0.5, 0.3333, 0.3637], ["N", 0.6667, 0.6667, 0.3637], ["N", 0.8333, 1.0, 0.3637], ["N", 0.6667, 0.1667, 0.3637], ["N", 0.8333, 0.5, 0.3637], ["N", 0.0, 0.8333, 0.3637], ["N", 1.0, 0.3333, 0.3637], ["H", 0.3333, 1.0, 0.3419], ["H", 0.1667, 0.1667, 0.3419], ["H", 0.3333, 0.5, 0.3419], ["H", 0.5, 0.8333, 0.3419], ["H", 0.6667, 0.6667, 0.3419], ["H", 0.6667, 0.1667, 0.3419], ["H", 0.8333, 0.5, 0.3419], ["H", 0.0, 0.8333, 0.3419], ["H", 1.0, 0.3333, 0.3419], ["Ga", 0.0138, 0.5065, 0.998], ["Ga", 0.1676, 0.8352, 0.0002], ["Ga", 0.9963, 0.0051, 0.9958], ["Ga", 0.1652, 0.3311, 0.006], ["Ga", 0.339, 0.6709, 0.0008], ["Ga", 0.3251, 0.1655, 0.9959], ["Ga", 0.4957, 0.4984, 0.0008], ["Ga", 0.6698, 0.8329, 0.0035], ["Ga", 0.4984, 0.9981, 0.0016], ["Ga", 0.6675, 0.3319, 0.0009], ["Ga", 0.8221, 0.6496, 0.9973], ["Ga", 0.8303, 0.1703, 0.9989], ["N", 0.1729, 0.6707, 0.015], ["N", 0.3334, 0.0066, 0.0133], ["N", 0.1639, 0.1644, 0.0138], ["N", 0.331, 0.5007, 0.0141], ["N", 0.5008, 0.833, 0.0157], ["N", 0.4969, 0.3306, 0.0129], ["N", 0.6653, 0.6615, 0.0144], ["N", 0.8357, 0.0065, 0.0132], ["N", 0.6651, 0.1668, 0.0146], ["N", 0.8416, 0.4955, 0.0136], ["N", 0.9915, 0.8304, 0.01], ["N", 0.001, 0.3351, 0.0133], ["Ga", 0.1672, 0.6671, 0.0556], ["Ga", 0.3334, 0.0016, 0.0548], ["Ga", 0.1666, 0.1644, 0.0555], ["Ga", 0.3342, 0.5016, 0.0563], ["Ga", 0.4996, 0.8334, 0.0564], ["Ga", 0.4989, 0.3317, 0.0548], ["Ga", 0.6673, 0.6656, 0.0556], ["Ga", 0.8351, 0.0021, 0.0549], ["Ga", 0.6666, 0.1669, 0.0557], ["Ga", 0.8352, 0.4998, 0.055], ["Ga", 0.9978, 0.8326, 0.0535], ["Ga", 0.9986, 0.3341, 0.0555], ["N", 0.0, 0.5, 0.0691], ["N", 0.1667, 0.8333, 0.0691], ["N", 0.0, 0.0, 0.0691], ["N", 0.1667, 0.3333, 0.0691], ["N", 0.3333, 0.6667, 0.0691], ["N", 0.3333, 0.1667, 0.0691], ["N", 0.5, 0.5, 0.0691], ["N", 0.6667, 0.8333, 0.0691], ["N", 0.5, 0.0, 0.0691], ["N", 0.6667, 0.3333, 0.0691], ["N", 0.8333, 0.6667, 0.0691], ["N", 0.8333, 0.1667, 0.0691], ["Ga", 0.0, 0.5, 0.1109], ["Ga", 0.1667, 0.8333, 0.1109], ["Ga", 0.0, 0.0, 0.1109], ["Ga", 0.1667, 0.3333, 0.1109], ["Ga", 0.3333, 0.6667, 0.1109], ["Ga", 0.3333, 0.1667, 0.1109], ["Ga", 0.5, 0.5, 0.1109], ["Ga", 0.6667, 0.8333, 0.1109], ["Ga", 0.5, 0.0, 0.1109], ["Ga", 0.6667, 0.3333, 0.1109], ["Ga", 0.8333, 0.6667, 0.1109], ["Ga", 0.8333, 0.1667, 0.1109], ["N", 0.1667, 0.6667, 0.1246], ["N", 0.3333, 1.0, 0.1246], ["N", 0.1667, 0.1667, 0.1246], ["N", 0.3333, 0.5, 0.1246], ["N", 0.5, 0.8333, 0.1246], ["N", 0.5, 0.3333, 0.1246], ["N", 0.6667, 0.6667, 0.1246], ["N", 0.8333, 1.0, 0.1246], ["N", 0.6667, 0.1667, 0.1246], ["N", 0.8333, 0.5, 0.1246], ["N", 0.0, 0.8333, 0.1246], ["N", 1.0, 0.3333, 0.1246], ["Ga", 0.1667, 0.6667, 0.1664], ["Ga", 0.3333, 1.0, 0.1664], ["Ga", 0.1667, 0.1667, 0.1664], ["Ga", 0.3333, 0.5, 0.1664], ["Ga", 0.5, 0.8333, 0.1664], ["Ga", 0.5, 0.3333, 0.1664], ["Ga", 0.6667, 0.6667, 0.1664], ["Ga", 0.8333, 1.0, 0.1664], ["Ga", 0.6667, 0.1667, 0.1664], ["Ga", 0.8333, 0.5, 0.1664], ["Ga", 0.0, 0.8333, 0.1664], ["Ga", 1.0, 0.3333, 0.1664], ["N", 0.0, 0.5, 0.1801], ["N", 0.1667, 0.8333, 0.1801], ["N", 0.0, 0.0, 0.1801], ["N", 0.1667, 0.3333, 0.1801], ["N", 0.3333, 0.6667, 0.1801], ["N", 0.3333, 0.1667, 0.1801], ["N", 0.5, 0.5, 0.1801], ["N", 0.6667, 0.8333, 0.1801], ["N", 0.5, 0.0, 0.1801], ["N", 0.6667, 0.3333, 0.1801], ["N", 0.8333, 0.6667, 0.1801], ["N", 0.8333, 0.1667, 0.1801], ["Ga", 0.0, 0.5, 0.2219], ["Ga", 0.1667, 0.8333, 0.2219], ["Ga", 0.0, 0.0, 0.2219], ["Ga", 0.1667, 0.3333, 0.2219], ["Ga", 0.3333, 0.6667, 0.2219], ["Ga", 0.3333, 0.1667, 0.2219], ["Ga", 0.5, 0.5, 0.2219], ["Ga", 0.6667, 0.8333, 0.2219], ["Ga", 0.5, 0.0, 0.2219], ["Ga", 0.6667, 0.3333, 0.2219], ["Ga", 0.8333, 0.6667, 0.2219], ["Ga", 0.8333, 0.1667, 0.2219], ["N", 0.1667, 0.6667, 0.2355], ["N", 0.3333, 1.0, 0.2355], ["N", 0.1667, 0.1667, 0.2355], ["N", 0.3333, 0.5, 0.2355], ["N", 0.5, 0.8333, 0.2355], ["N", 0.5, 0.3333, 0.2355], ["N", 0.6667, 0.6667, 0.2355], ["N", 0.8333, 1.0, 0.2355], ["N", 0.6667, 0.1667, 0.2355], ["N", 0.8333, 0.5, 0.2355], ["N", 0.0, 0.8333, 0.2355], ["N", 1.0, 0.3333, 0.2355], ["H", 0.3333, 1.0, 0.2573], ["H", 0.1667, 0.1667, 0.2573], ["H", 0.3333, 0.5, 0.2573], ["H", 0.5, 0.8333, 0.2573], ["H", 0.6667, 0.6667, 0.2573], ["H", 0.6667, 0.1667, 0.2573], ["H", 0.8333, 0.5, 0.2573], ["H", 0.0, 0.8333, 0.2573], ["H", 1.0, 0.3333, 0.2573], ["O", 0.8704, 0.4312, 0.926], ["Si", 0.6669, 0.4613, 0.8169], ["Si", 0.2862, 0.3497, 0.6597], ["O", 0.6589, 0.8262, 0.9652], ["O", 0.6808, 0.7802, 0.6631], ["O", 0.9995, 0.0607, 0.9583], ["O", 0.357, 0.6872, 0.8735], ["O", 0.0015, 0.1252, 0.8518], ["O", 0.2562, 0.2403, 0.7689], ["N", 0.799, 0.8283, 0.7638], ["O", 0.2417, 0.4425, 0.9298], ["O", 0.4831, 0.738, 0.6895], ["Si", 0.1129, 0.2783, 0.711], ["N", 0.6814, 0.4661, 0.7311], ["Si", 0.6675, 0.1319, 0.6498], ["O", 0.3832, 0.0524, 0.9246], ["N", 0.0334, 0.1587, 0.7911], ["Si", 0.935, 0.8326, 0.7509], ["N", 0.0983, 0.9337, 0.9207], ["Si", 0.6437, 0.7694, 0.9024], ["Si", 0.4846, 0.2019, 0.7942], ["O", 0.3596, 0.0587, 0.6555], ["N", 0.5013, 0.3263, 0.8198], ["Si", 0.3341, 0.8073, 0.7438], ["O", 0.199, 0.0518, 0.8561], ["Si", 0.1266, 0.3294, 0.9071], ["N", 0.46, 0.463, 0.9609], ["Si", 0.3948, 0.3569, 0.8419], ["Si", 0.9205, 0.5741, 0.6597], ["Si", 0.0963, 0.1125, 0.7611], ["O", 0.474, 0.9393, 0.7309], ["Si", 0.7711, 0.8266, 0.7987], ["Si", 0.8039, 0.528, 0.9291], ["O", 0.1754, 0.5541, 0.8338], ["O", 0.2776, 0.8437, 0.7727], ["Si", 0.5752, 0.4557, 0.759], ["O", 0.601, 0.9961, 0.6291], ["O", 0.3572, 0.6768, 0.7497], ["O", 0.9641, 0.6104, 0.8391], ["O", 0.7717, 0.3988, 0.8142], ["O", 0.0076, 0.31, 0.689], ["Si", 0.0859, 0.7688, 0.7041], ["O", 0.4152, 0.5033, 0.6674], ["N", 0.4855, 0.6737, 0.6243], ["O", 0.3774, 0.2846, 0.6428], ["O", 0.8057, 0.8213, 0.9104], ["N", 0.0971, 0.9527, 0.7632], ["N", 0.0323, 0.134, 0.7306], ["Si", 0.2823, 0.5401, 0.8565], ["O", 0.3293, 0.0754, 0.7973], ["O", 0.9018, 0.6539, 0.6335], ["N", 0.2311, 0.2839, 0.8291], ["Si", 0.9491, 0.8181, 0.9026], ["N", 0.2497, 0.7726, 0.9149], ["O", 0.7049, 0.9507, 0.7142], ["Si", 0.928, 0.1199, 0.8209], ["Si", 0.1372, 0.892, 0.85], ["N", 0.3818, 0.688, 0.9566], ["O", 0.9649, 0.4578, 0.6439], ["Si", 0.5811, 0.4237, 0.9495], ["O", 0.8449, 0.197, 0.6418], ["O", 0.5944, 0.8729, 0.9166], ["O", 0.0984, 0.5437, 0.9617], ["Si", 0.5908, 0.2834, 0.7272], ["O", 0.6413, 0.7699, 0.868], ["Si", 0.6146, 0.1105, 0.883], ["O", 0.8718, 0.2313, 0.8175], ["Si", 0.8737, 0.6933, 0.842], ["N", 0.5292, 0.9906, 0.9622], ["N", 0.9378, 0.7309, 0.7237], ["N", 0.7471, 0.5403, 0.963], ["O", 0.5946, 0.1484, 0.8024], ["O", 0.2595, 0.1434, 0.9581], ["O", 0.9651, 0.2765, 0.9144], ["Si", 0.3213, 0.5157, 0.7528], ["O", 0.7876, 0.5388, 0.6802], ["O", 0.0482, 0.6429, 0.6817], ["O", 0.3471, 0.2867, 0.873], ["Si", 0.4012, 0.5486, 0.9397], ["Si", 0.8356, 0.2734, 0.9303], ["Si", 0.5061, 0.6695, 0.6598], ["Si", 0.73, 0.2378, 0.8236], ["O", 0.6903, 0.6941, 0.7113], ["N", 0.1506, 0.3474, 0.6394], ["O", 0.1217, 0.0201, 0.6338], ["N", 0.1331, 0.1806, 0.9041], ["O", 0.7968, 0.9684, 0.8147], ["N", 0.9742, 0.8139, 0.8667], ["Si", 0.0561, 0.572, 0.8177], ["Si", 0.5461, 0.8552, 0.95], ["O", 0.9161, 0.6671, 0.9142], ["N", 0.5003, 0.2529, 0.6969], ["N", 0.6663, 0.1652, 0.9169], ["N", 0.5178, 0.2774, 0.761], ["O", 0.6757, 0.1935, 0.7295], ["Si", 0.3323, 0.8125, 0.883], ["Si", 0.0012, 0.3298, 0.6552], ["O", 0.4787, 0.9605, 0.8801], ["O", 0.8771, 0.7817, 0.8141], ["O", 0.5185, 0.6185, 0.9145], ["O", 0.2113, 0.4265, 0.7275], ["Si", 0.1996, 0.3, 0.7951], ["Si", 0.6212, 0.0403, 0.7153], ["Si", 0.5324, 0.1157, 0.9409], ["O", 0.4655, 0.5092, 0.752], ["O", 0.672, 0.5358, 0.7864], ["Si", 0.2075, 0.9292, 0.7864], ["O", 0.5578, 0.2601, 0.9599], ["N", 0.2074, 0.8244, 0.9627], ["O", 0.2457, 0.457, 0.7838], ["Si", 0.1931, 0.9493, 0.6535], ["O", 0.2154, 0.2611, 0.6878], ["O", 0.2123, 0.775, 0.7212], ["Si", 0.652, 0.8045, 0.6976], ["Si", 0.4742, 0.2217, 0.6628], ["Si", 0.2323, 0.9076, 0.9309], ["O", 0.6132, 0.7229, 0.8112], ["O", 0.2324, 0.8309, 0.8611], ["Si", 0.1256, 0.0903, 0.9354], ["O", 0.6395, 0.4423, 0.9168], ["O", 0.6254, 0.0748, 0.6813], ["O", 0.1268, 0.9074, 0.6852], ["O", 0.1871, 0.8189, 0.6368], ["N", 0.4248, 0.5268, 0.8457], ["Si", 0.2199, 0.6893, 0.9478], ["Si", 0.772, 0.6056, 0.7105], ["Si", 0.1689, 0.1786, 0.8642], ["O", 0.1307, 0.8533, 0.8159], ["N", 0.6987, 0.5759, 0.8447], ["Si", 0.5928, 0.6551, 0.8425], ["N", 0.6964, 0.2119, 0.8578], ["O", 0.1726, 0.4126, 0.8768], ["O", 0.8273, 0.239, 0.9638], ["N", 0.6183, 0.2531, 0.6409]]}, "definitions": "The barrier for holes is the channel's valence edge less the insulator's, and that for electrons is the insulator's conduction edge less the channel's. By our own rule, the glass's valence edge passes over one filled level for every 20 anions, which in oxides usually puts it 0.2 to 0.7 eV under the highest, and with nitrogen can put it further. Its conduction edge passes over up to as many empty levels that are spread over fewer than ten atoms.", "run_times": ["r²SCAN and HSE06 on the channel's crystal (4 atoms): 11 s on 16 vCPUs (Intel Xeon).", "melt, quench and vibrations of the glass with PET-MAD, 6 runs (118 atoms): 2,823 to 2,901 s each on 4 vCPUs (AMD EPYC).", "r²SCAN relaxation of the glass in the DFT code, 6 runs (118 atoms): 81 to 374 s each on 16 vCPUs (AMD EPYC, Intel Xeon).", "levels of the glass in the DFT code, once with HSE06 and twice with dielectric-dependent PBE0, 6 runs (118 atoms): 159 to 203 s each on 16 vCPUs (AMD EPYC).", "melt and quench of the insulator on the channel with PET-MAD, 10 runs (302 atoms): 615 to 4,286 s each on 16 vCPUs (AMD EPYC, Intel Xeon).", "r²SCAN relaxation of the stack in the DFT code, 10 runs (392 atoms): 285 to 813 s each on 16 vCPUs (AMD EPYC, Intel Xeon)."]}